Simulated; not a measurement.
{"formula": "C5H15NO6P2", "space_group": "P-1", "property": "spin–orbit splittings at the band edges", "method": {"name": "r²SCAN with spin–orbit coupling", "program": "dft", "known_error": "In our tests on 11 semiconductors with no atom heavier than tellurium, r²SCAN's split-off energies were typically 5% under the measured ones (in Carrier and Wei, arXiv:cond-mat/0403409), while its gaps are usually too narrow, and its spin splittings have had only one test against measurement (Sakano et al., arXiv:1205.3005)."}, "notes": ["The bands, and so the gap, were made self-consistent with spin–orbit coupling, with no atom moved.", "The crystal has an inversion, which with time reversal keeps every level twofold, so no band's spins are split.", "Coordinates of k are in the reciprocal axes of the conventional cell.", "The remaining notes are on the crystal's structure and ground state.", "In a crystal of molecules, the gap in r²SCAN+rVV10 was typically 35 to 45% narrower than by G₀W₀ in our tests."], "structure": {"cell": {"a": 7.379, "b": 7.557, "c": 10.25, "alpha": 83.06, "beta": 76.82, "gamma": 61}, "sites": [["C", "2i", 0.0869, 0.4959, 0.2866], ["C", "2i", 0.277, 0.2956, 0.0717], ["C", "2i", 0.2794, 0.0592, 0.3393], ["C", "2i", 0.2963, 0.3517, 0.203], ["C", "2i", 0.368, 0.9728, 0.7797], ["H", "2i", -0.0311, 0.4444, 0.3001], ["H", "2i", 0.029, 0.6414, 0.234], ["H", "2i", 0.1062, 0.5206, 0.3842], ["H", "2i", 0.1578, 0.8301, 0.0456], ["H", "2i", 0.1626, 0.1447, 0.4253], ["H", "2i", 0.1853, 0.2142, 0.0866], ["H", "2i", 0.1965, 0.4354, 0.0167], ["H", "2i", 0.2355, 0.741, 0.5759], ["H", "2i", 0.1961, 0.0608, 0.2634], ["H", "2i", 0.2983, 0.0904, 0.7063], ["H", "2i", 0.3686, 0.0455, 0.865], ["H", "2i", 0.399, 0.4219, 0.1818], ["H", "2i", 0.4033, 0.4697, 0.7356], ["H", "2i", 0.4314, 0.208, 0.0086], ["H", "2i", 0.4232, 0.2148, 0.3742], ["P", "2i", 0.1965, 0.855, 0.8285], ["P", "2i", 0.4159, 0.7975, 0.3938], ["O", "2i", 0.0247, 0.9739, 0.1592], ["O", "2i", 0.2427, 0.7385, 0.9642], ["O", "2i", 0.2623, 0.6984, 0.7235], ["O", "2i", 0.2318, 0.7592, 0.4766], ["O", "2i", 0.418, 0.2448, 0.5296], ["O", "2i", 0.5017, 0.3185, 0.7404], ["N", "2i", 0.4105, 0.1641, 0.2869]], "relaxed_in": "r²SCAN+rVV10", "starting_structure": "a measured one from the Crystallography Open Database"}, "values": {"r²SCAN_gap_without_the_coupling_eV": 6.82, "r²SCAN_gap_with_the_coupling_eV": 6.82, "valence_top_at": "near k = (0.5, 0.08, 0.5)", "conduction_bottom_at": "Γ", "valence_spin_splitting_meV": 0, "valence_spin_splitting_coefficient_α_eV_Å": 0, "conduction_spin_splitting_meV": 0, "conduction_spin_splitting_coefficient_α_eV_Å": 0}, "ground_state": {"method": "r²SCAN+rVV10", "program": "dft", "energy_above_hull_meV_per_atom": 87, "magnetic_order": "none"}, "notes_on_the_results": {"notes": ["Without the coupling, neither edge is a threefold level that lies clear of the other bands, so no split-off energy is given.", "The remaining notes are on the crystal's structure and ground state.", "Its volume ends 6% smaller than in the measured structure from which it began. The calculation leaves out thermal and zero-point expansion."]}, "run_times": {"this_property": ["r²SCAN single point, 2 runs (58 atoms): 7 s (18 k-points) and 20 s (90 k-points) on 16 vCPUs (AMD EPYC).", "r²SCAN single point with band energies, 2 runs (58 atoms, 18 k-points): 9 s (bands at 14 k-points) and 21 s (bands at 87 k-points) on 16 vCPUs (AMD EPYC).", "r²SCAN+SOC single point with band energies (58 atoms, 18 k-points, with a search for the band edges over many further k-points): 23 s on 16 vCPUs (AMD EPYC).", "Together these used 21 vCPU-minutes."]}}